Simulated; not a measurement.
{"formula": "NaMnBr3", "space_group": "R-3", "property": "Bader charges", "method": {"name": "r²SCAN+U+rVV10 (U = 1.7 eV on Mn), with Bader's analysis of the density", "program": "our DFT code", "known_error": "In our tests on over 100 crystals, our DFT code's and VASP's mean charges of an element differed by 0.01 e in the median, and by about 0.3 e at most, in perchlorates, where our DFT code's match a calculation with all the electrons."}, "notes": ["A Bader charge is not an oxidation state: in a salt it's usually smaller, and in an alloy it also counts how the atoms share the space.", "Our own script averages the atoms' charges, and gives any maximum of the density on a bond between two like atoms of a non-metal or metalloid to those atoms.", "The remaining notes are on the crystal's structure and ground state.", "In our tests on five chlorides and bromides, the gap in r²SCAN with a U was up to 1.5 eV too narrow.", "r²SCAN+U+rVV10 can choose the wrong magnetic order, or give one to a crystal that really has none."], "values": {"mean_charges_e": {"Na": 0.87, "Mn": 1.37, "Br": -0.75}, "mean_basin_volumes_Å3": {"Na": 9.5, "Mn": 12.3, "Br": 37.7}}, "structure": {"cell": {"a": 6.927, "c": 19.562}, "sites": [["Na", "6c", 0, 0, 0.1496], ["Mn", "6c", 0, 0, 0.3386], ["Br", "18f", 0.008, 0.3653, 0.9216]], "relaxed_in": "r²SCAN+U+rVV10 (U = 1.7 eV on Mn)", "starting_structure": "a calculated one, made by putting other elements into a structure from the Materials Project or the Crystallography Open Database and relaxing it with the learned potential PET-OMat"}, "ground_state": {"method": "r²SCAN+U+rVV10", "program": "our DFT code", "energy_above_hull_meV_per_atom": 23, "magnetic_order": "antiferromagnetic"}, "run_times": {"this_property": ["Our DFT code, r²SCAN+U+rVV10 single point with Bader charges (20 atoms, 98 k-points, spin-polarised): 33 s on 16 vCPUs (Intel Xeon)."]}}